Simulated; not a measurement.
{"formula": "Ca5Sn3F", "space_group": "I4/mcm", "property": "Mössbauer parameters", "of": {"nucleus": "119Sn"}, "method": {"name": "r²SCAN", "program": "dft", "known_error": "In our tests its isomer shifts missed 27 measured ones by 0.12 mm/s on average, and its splittings were typically a quarter off, and too large for tin(II)."}, "notes": ["The parameters are for atoms at rest. Velocities are for the γ ray of 23.87 keV. The splitting has the sign of eQVzz, for the excited level's tabulated quadrupole moment Q of −132 mb (Stone, IAEA, INDC(NDS)-0833, 2021). A site's number counts its element's sites in the structure's order.", "The hyperfine field rests on the calculated magnetic order, leaves out its orbital and dipolar parts, and isn't given as a value. At Sb in Pd₂MnSb it was 15% too large (Phys. Rev. C 13, OSTI 7362589).", "The isomer shift is against CaSnO₃ or SnO₂, from the density at the nucleus by a straight line that is fitted to the measured shifts of 27 sites. How well it ranks similar crystals hasn't been tested.", "Spin–orbit coupling is left out, which can move the gradients at and beside Sn. In our tests it moved some heavy elements' by next to nothing, and Bi's in Bi₂Se₃ by over half.", "The gradients are those of the magnetic state, whose order, uneven filling of the orbitals or slight distortion can give a site a gradient or an asymmetry that the structure's symmetry forbids."], "caution": "The crystal's structure or ground state is in some doubt; see the notes after the results.", "values": {"sites": {"Sn1": {"isomer_shift_mm_per_s": 1.82, "quadrupole_splitting_mm_per_s": -0.89, "Vzz_1e21_V_per_m2": 10.7, "asymmetry": 0, "Vzz_axis": "along c (towards a neighbouring Ca)", "contact_hyperfine_field_T": null}, "Sn2": {"isomer_shift_mm_per_s": 1.93, "quadrupole_splitting_mm_per_s": -1.37, "Vzz_1e21_V_per_m2": 16.5, "asymmetry": 0.01, "Vzz_axis": "at right angles to c (towards a neighbouring Sn)", "contact_hyperfine_field_T": null}}, "mean_isomer_shift_mm_per_s": 1.89}, "structure": {"cell": {"a": 8.153, "c": 15.006}, "sites": [["Ca", "4c", 0, 0, 0], ["Ca", "16l", 0.1597, 0.6597, 0.1523], ["Sn", "4a", 0, 0, 0.25], ["Sn", "8h", 0.3734, 0.8734, 0], ["F", "4b", 0, 0.5, 0.25]], "relaxed_in": "r²SCAN", "starting_structure": "a guess, made by putting other elements into another crystal's structure, and relaxing or resizing it with learned potentials"}, "ground_state": {"method": "r²SCAN", "program": "dft", "energy_above_hull_meV_per_atom": 0, "magnetic_order": "ferromagnetic", "kind_of_order_is_decided_in_this_method": false}, "notes_on_the_results": {"notes": ["At Sn1 the calculation gives a contact hyperfine field of zero.", "At Sn2 the calculation gives a contact hyperfine field of −0.5 T, counted as positive along the crystal's net spin moment.", "By Löwdin's projections, Sn1's valence shell holds 1.47 s and 3.66 p electrons, of which the p orbital along the axis of Vzz holds 1.14 electrons, and the two across it 1.26 each on average; Sn2's valence shell holds 1.44 s and 3.39 p electrons, of which the p orbital along the axis of Vzz holds 0.91 electrons, and the two across it 1.24 each on average. These counts move charge from anions to cations, so they compare only between sites with like neighbours, and to about 0.03 electron. In our tests such counts followed large changes of a gradient, but not always those of about 10%. In a few test crystals an s electron was worth about +3.6 mm/s of shift, and a p electron −0.4.", "The remaining notes are on the crystal's structure and ground state.", "The magnetic order is undecided, since the lowest states are too close to rank with confidence. DFT often gives a metal weak moments that the real one lacks, so this one's may not be real."]}, "run_times": {"this_property": ["r²SCAN single point with electric field gradients, 2 runs (18 atoms, spin-polarised): 42 s (200 k-points) and 70 s (432 k-points) on 16 vCPUs (AMD EPYC).", "r²SCAN single point (18 atoms, 200 k-points, spin-polarised): 58 s on 16 vCPUs (AMD EPYC).", "Together these used 45 vCPU-minutes."]}}